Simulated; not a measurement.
{"formula": "MgO2", "space_group": "Pa-3", "property": "phonon-limited carrier mobility", "of": {"carriers": "holes"}, "method": {"name": "Iterated Boltzmann equation with all phonons and electron–phonon matrix elements in PBEsol at the structure given, dipoles and quadrupoles included, on bands that our own script fitted to HSE06's, without spin–orbit coupling", "program": "ABINIT 10.8.3, and our DFT code for HSE06's bands"}, "notes": ["The remaining notes are on the crystal's structure and ground state.", "The gap in r²SCAN is typically 20 to 30% too narrow, by our tests."], "caution": "Some of these results are doubtful; see the notes after them.", "values": {"drift_mobility_300K_cm2_per_V_s": 3.4, "weighted_mobility_300K_cm2_per_V_s": 88, "diffusion_coefficient_300K_cm2_per_s": 0.088, "momentum_relaxation_time_300K_fs": 7.9, "acoustic_branches_share_of_resistance_to_nearest_5_percent": 10, "conductivity_mass_300K_in_electron_masses": 4.0, "density_of_states_mass_of_all_valleys_300K_in_electron_masses": 8.7, "effective_density_of_states_300K_1e19_per_cm3": 65, "modelled_seebeck_coefficient_at_1e18_per_cm3_300K_microvolt_per_K": 710, "modelled_highest_power_factor_300K_microwatt_per_cm_K2": 7.7, "electronic_permittivity": 2.7, "static_permittivity": 6.2, "highest_phonon_energy_meV": 109}, "structure": {"cell": {"a": 4.834}, "sites": [["Mg", "4a", 0, 0, 0], ["O", "8c", 0.4112, 0.4112, 0.4112]], "relaxed_in": "r²SCAN", "starting_structure": "a calculated one from the Materials Project"}, "ground_state": {"method": "r²SCAN", "program": "our DFT code", "energy_above_hull_meV_per_atom": 121, "magnetic_order": "none"}, "notes_on_the_results": {"notes": ["The power factor isn't converged with the carriers' mesh of wavevectors.", "At their thermal speed the carriers would travel less than 0.5 nm between collisions, so transport in bands, which the calculation assumes, doesn't hold.", "The holes lie in one valley at Γ. The band nearest the gap holds 84% of the holes, and the next bands hold the rest.", "The permittivities are PBEsol's, with its gap widened by 2.52 eV, as much as HSE06 widens it between PBEsol's edges. 1/ε∞ − 1/ε₀, together with the polar phonons' energy, sets how strongly those of long wavelength scatter. At shorter wavelengths the scattering keeps more of PBEsol's own screening.", "The Seebeck coefficient and the power factor are from a model with these carriers alone, in which the conductivity is a power of the energy, fitted to the Boltzmann equation's solution. The power factor is the highest within the doping that the model covers, at about 5 × 10²⁰ per cm³. The model leaves out scattering by dopants, screening by their carriers, and phonon drag. In our tests on 19 samples of seven crystals, within the doping that it covers, it gave 0.3 to 1.4 times the measured Seebeck coefficients, and typically 0.8 times. It gave 1.2 to 6 times four measured power factors. Whether a crystal with so wide a gap can be doped that far isn't calculated. With a third as many wavevectors the power factor is 38% higher, so it isn't converged and is probably too high.", "With PBEsol's own bands (conductivity mass 4.1 mₑ) and electronic permittivity (3.1), the mobility would be about the same. With a third as many wavevectors for the carriers, the mobility is 12% higher, so a finer mesh would probably lower it further.", "The holes are so heavy that they may be trapped as polarons and hop. Their mobility would then be far lower than this. Some of its O atoms are bonded to one another. A carrier can trap itself by changing such a bond's length, which this calculation leaves out, and its mobility would then be far lower."], "on_the_method": {"known_error": "It leaves out defects, dopants, polarons and two-phonon scattering, and our tests, in which ten mobilities came out 0.7 to 3.2 times those measured, had no carriers as slow as these."}}, "run_times": {"this_property": ["ABINIT, PBEsol search for band valleys with its ground state (12 atoms): 5.1 min on 32 vCPUs (AMD EPYC).", "ABINIT, PBEsol DFPT electron–phonon coupling with its ground state and iterative Boltzmann mobilities (12 atoms, 4×4×4 q-mesh, k-meshes up to 14×14×14 near the band edge): 99 min on 60 vCPUs (Intel Xeon)."]}}